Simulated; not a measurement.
{"formula": "Ti2AuSi2", "space_group": "P4/mbm", "property": "Bader charges", "method": {"name": "r²SCAN, with Bader's analysis of the density", "program": "our DFT code", "known_error": "In our tests on over 100 crystals, our DFT code's and VASP's mean charges of an element differed by 0.01 e in the median, and by about 0.3 e at most, in perchlorates, where our DFT code's match a calculation with all the electrons."}, "notes": ["A Bader charge is not an oxidation state: in a salt it's usually smaller, and in an alloy it also counts how the atoms share the space.", "Our own script averages the atoms' charges, and gives any maximum of the density on a bond between two like atoms of a non-metal or metalloid to those atoms.", "Electrons between the atoms, as in an electride, count as an atom's unless the density has a maximum there.", "The values leave out spin–orbit coupling."], "values": {"mean_charges_e": {"Ti": 1.35, "Au": -1.31, "Si": -0.69}, "mean_basin_volumes_Å3": {"Ti": 10.3, "Au": 22.3, "Si": 16.2}}, "structure": {"cell": {"a": 6.422, "c": 3.66}, "sites": [["Ti", "4g", 0.1714, 0.6714, 0], ["Au", "2b", 0, 0, 0.5], ["Si", "4h", 0.3736, 0.8736, 0.5]], "relaxed_in": "r²SCAN", "starting_structure": "a calculated one from the Alexandria database"}, "ground_state": {"method": "r²SCAN", "program": "our DFT code", "energy_above_hull_meV_per_atom": 28, "magnetic_order": "none"}, "run_times": {"this_property": ["Our DFT code, r²SCAN single point with Bader charges (10 atoms, 576 k-points): 21 s on 4 vCPUs (Intel Xeon)."]}}